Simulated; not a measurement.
{"material": "amorphous B₀.₈Si₀.₂O₀.₆₄N₀.₆₄ on GaAs", "family": "amorphous insulators on silicon, germanium and other cubic channels", "design": {"channel": "GaAs", "host": "B", "guest": "Si", "share": 0.2, "nitrogen": 0.5}, "what": "one periodic stack of amorphous B₀.₈Si₀.₂O₀.₆₄N₀.₆₄ and GaAs(001), with two interfaces", "formula": "Ga48As40B64N56O56Si16", "method": "A stack is periodic, with two abrupt interfaces on GaAs(001), and has no native oxide, interlayer, hydrogen or fixed charge. Both of the channel's faces end in Ga. The insulator has just enough extra anions to take the electrons of the faces' cut bonds. The insulator was melted and quenched between the faces by the learned potential PET-MAD, with every mass set to 25 u, under restraints that keep the channel whole, its back bonds free of anions, the anions apart and the film unpolarised. Then r²SCAN relaxed it for up to about eight steps at one k-point, with the channel's inner planes held, and lined up the two sides by the potentials at their atoms. The insulator's edges are medians over 6 cells of the glass alone, which PET-MAD quenched and r²SCAN relaxed. They are from PBE0 with 1/ε∞ of exact exchange, in one snapshot of PET-MAD's zero-point and 300 K vibrations. The channel's edges are HSE06's at r²SCAN's lattice, with the valence edge raised as spin–orbit coupling raises r²SCAN's. The code is our DFT code, but for the channel's lattice and spin–orbit shift and the glass's ε∞, which are VASP's.", "check_against_measurements": {"summary": "This method failed its check, against internal photoemission from one group on 12 channels and photoemission from seven groups on silicon. Between channels, a change in the insulator's conduction edge over the channel's valence edge was 0.68 eV off (root mean square), where 0.5 was allowed and predicting no change gives 0.70. A change of insulator was 0.69 eV off for electrons, against 0.64, and 0.87 for holes, against 0.92. Without silica, both were about twice as far off as predicting no change. Against internal photoemission, the conduction edges of insulators other than silica lay 0.5 eV too low on silicon, on average, and 0.5 eV too high on germanium. Barriers for holes were 0.7 eV too high on average, and Al₂O₃'s and HfO₂'s on silicon 0.9 to 2.3 eV too high. Nine of the alloy channels weren't compared, SiGe among them. The channel's gap, which the barrier for electrons subtracts, is unchecked, as are the density, the permittivity and the bonds.", "properties": {}}, "caveats": ["The potential feels no long-range field, and it sets where the ions near the interface end up, and so the interface's dipole. Melting eight pairs again in r²SCAN moved their mean barriers by up to 0.7 eV, and the standard errors leave that out.", "A stack has a gap if r²SCAN gives it over 0.3 eV at its one k-point. The others are averaged in, and the mean is unsound if they are the majority.", "By our own rule, a cell is partly crystallised if its cations' strongest Bragg peak is over half a perfect crystal's. Glassy ones have 0.15 to 0.4 of it, and some lie between.", "The hybrid's gaps of these glasses can miss those of real films by about 2 eV either way. Silica's is 9.9 eV against a measured 8.9 (Afanas'ev and Stesmans, 2000)."], "this_stack": {"electron_barrier_ev": null, "hole_barrier_ev": null, "r2scan_gap_at_one_k_point_ev": 0.022}, "mean_of_all_stacks": {"electron_barrier_ev": null, "hole_barrier_ev": null, "percent_with_a_gap": 20.0}, "partly_crystallised": false, "strongest_bragg_peak_of_the_cations": 0.121, "mean_atom_of_the_channel_faces": {"bonds_to_insulator_anions": 1.688, "bonds_to_insulator_cations": 0.125, "bonds_along_the_face": 0.125, "share_with_under_four_bonds": 0.188}, "largest_force_left_ev_angstrom": 0.183, "quench_ps": 13.8, "structure_from_learned_potential": {"lattice_angstrom": [[11.336, 0.0, 0.0], [0.0, 11.336, 0.0], [0.0, 0.0, 34.174]], "sites_fractional": [["Ga", 0.9944, 0.9681, 0.4163], ["Ga", 0.2892, 0.2962, 0.4017], ["Ga", 0.9968, 0.5281, 0.4294], ["Ga", 0.2275, 0.7407, 0.4241], ["Ga", 0.5065, 0.033, 0.4192], ["Ga", 0.7545, 0.2397, 0.4019], ["Ga", 0.5064, 0.4931, 0.415], ["Ga", 0.7585, 0.7714, 0.397], ["As", 0.1127, 0.3887, 0.3789], ["As", 0.3745, 0.1258, 0.372], ["As", 0.1261, 0.862, 0.3738], ["As", 0.3765, 0.6338, 0.3798], ["As", 0.6286, 0.379, 0.3692], ["As", 0.892, 0.1116, 0.3722], ["As", 0.6077, 0.8925, 0.372], ["As", 0.8829, 0.6195, 0.3728], ["Ga", 0.0074, 0.2538, 0.3325], ["Ga", 0.2461, 0.9964, 0.332], ["Ga", 0.001, 0.7485, 0.3305], ["Ga", 0.2507, 0.5071, 0.335], ["Ga", 0.5017, 0.2516, 0.3299], ["Ga", 0.751, 0.0021, 0.3307], ["Ga", 0.4942, 0.7489, 0.3325], ["Ga", 0.7529, 0.502, 0.3299], ["As", 0.125, 0.125, 0.2903], ["As", 0.375, 0.375, 0.2903], ["As", 0.125, 0.625, 0.2903], ["As", 0.375, 0.875, 0.2903], ["As", 0.625, 0.125, 0.2903], ["As", 0.875, 0.375, 0.2903], ["As", 0.625, 0.625, 0.2903], ["As", 0.875, 0.875, 0.2903], ["Ga", 0.0, 0.0, 0.2488], ["Ga", 0.25, 0.25, 0.2488], ["Ga", 0.0, 0.5, 0.2488], ["Ga", 0.25, 0.75, 0.2488], ["Ga", 0.5, 0.0, 0.2488], ["Ga", 0.75, 0.25, 0.2488], ["Ga", 0.5, 0.5, 0.2488], ["Ga", 0.75, 0.75, 0.2488], ["As", 0.125, 0.375, 0.2073], ["As", 0.375, 0.125, 0.2073], ["As", 0.125, 0.875, 0.2073], ["As", 0.375, 0.625, 0.2073], ["As", 0.625, 0.375, 0.2073], ["As", 0.875, 0.125, 0.2073], ["As", 0.625, 0.875, 0.2073], ["As", 0.875, 0.625, 0.2073], ["Ga", 0.0, 0.25, 0.1659], ["Ga", 0.25, 0.0, 0.1659], ["Ga", 0.0, 0.75, 0.1659], ["Ga", 0.25, 0.5, 0.1659], ["Ga", 0.5, 0.25, 0.1659], ["Ga", 0.75, 0.0, 0.1659], ["Ga", 0.5, 0.75, 0.1659], ["Ga", 0.75, 0.5, 0.1659], ["As", 0.125, 0.125, 0.1244], ["As", 0.375, 0.375, 0.1244], ["As", 0.125, 0.625, 0.1244], ["As", 0.375, 0.875, 0.1244], ["As", 0.625, 0.125, 0.1244], ["As", 0.875, 0.375, 0.1244], ["As", 0.625, 0.625, 0.1244], ["As", 0.875, 0.875, 0.1244], ["Ga", 0.0144, 0.9905, 0.0829], ["Ga", 0.2546, 0.2451, 0.0826], ["Ga", 0.9978, 0.503, 0.0835], ["Ga", 0.2551, 0.7459, 0.0819], ["Ga", 0.5034, 0.0003, 0.0828], ["Ga", 0.7477, 0.2508, 0.0839], ["Ga", 0.4962, 0.4994, 0.0813], ["Ga", 0.7567, 0.7512, 0.0819], ["As", 0.1335, 0.3811, 0.0445], ["As", 0.3867, 0.127, 0.0392], ["As", 0.1382, 0.8692, 0.0369], ["As", 0.3736, 0.6224, 0.0386], ["As", 0.624, 0.3715, 0.0404], ["As", 0.8876, 0.1258, 0.0464], ["As", 0.6292, 0.876, 0.04], ["As", 0.8862, 0.6331, 0.0403], ["Ga", 0.9759, 0.2885, 0.0115], ["Ga", 0.3169, 0.9514, 0.005], ["Ga", 0.0604, 0.7002, 0.9954], ["Ga", 0.2019, 0.5377, 0.9985], ["Ga", 0.5025, 0.26, 0.9933], ["Ga", 0.7432, 0.0276, 0.0069], ["Ga", 0.5067, 0.7408, 0.9966], ["Ga", 0.7274, 0.5313, 0.0065], ["Si", 0.6662, 0.7687, 0.743], ["B", 0.0373, 0.3633, 0.6628], ["B", 0.746, 0.6728, 0.8863], ["Si", 0.9905, 0.2926, 0.922], ["Si", 0.8701, 0.1644, 0.5541], ["Si", 0.5444, 0.3706, 0.8455], ["N", 0.9497, 0.1014, 0.5934], ["B", 0.2052, 0.1947, 0.9019], ["O", 0.5413, 0.3593, 0.5554], ["B", 0.8288, 0.3441, 0.7401], ["N", 0.9206, 0.4055, 0.8211], ["B", 0.5591, 0.0076, 0.8146], ["B", 0.2838, 0.6876, 0.6072], ["B", 0.9561, 0.7496, 0.5726], ["N", 0.6378, 0.6352, 0.9062], ["B", 0.2655, 0.9089, 0.7091], ["B", 0.7933, 0.7199, 0.5291], ["N", 0.1521, 0.0743, 0.9026], ["O", 0.4638, 0.4867, 0.851], ["O", 0.4902, 0.9021, 0.629], ["B", 0.5409, 0.2024, 0.7845], ["O", 0.935, 0.3986, 0.7503], ["B", 0.6582, 0.2003, 0.4618], ["N", 0.3023, 0.3951, 0.7662], ["B", 0.6503, 0.2548, 0.8805], ["B", 0.6351, 0.4199, 0.7219], ["O", 0.8611, 0.8649, 0.4346], ["N", 0.0058, 0.8674, 0.579], ["N", 0.9797, 0.9296, 0.9002], ["N", 0.432, 0.2536, 0.9487], ["O", 0.749, 0.4229, 0.7195], ["O", 0.8423, 0.7311, 0.6709], ["B", 0.813, 0.8069, 0.4658], ["O", 0.0308, 0.6594, 0.5647], ["O", 0.7919, 0.9598, 0.9305], ["N", 0.9449, 0.1454, 0.9182], ["N", 0.8685, 0.0309, 0.7931], ["B", 0.0933, 0.9215, 0.5541], ["O", 0.1329, 0.037, 0.5618], ["O", 0.0752, 0.0605, 0.7701], ["O", 0.7495, 0.5198, 0.5709], ["O", 0.4027, 0.1399, 0.5289], ["B", 0.6099, 0.0482, 0.8882], ["B", 0.4368, 0.088, 0.5632], ["O", 0.2002, 0.8592, 0.9069], ["N", 0.7025, 0.1428, 0.8909], ["B", 0.1586, 0.9133, 0.4813], ["B", 0.3619, 0.73, 0.6718], ["N", 0.7289, 0.4029, 0.5108], ["B", 0.8542, 0.4251, 0.9411], ["O", 0.6955, 0.3973, 0.6388], ["N", 0.4913, 0.9436, 0.79], ["B", 0.073, 0.1273, 0.5805], ["B", 0.1878, 0.4876, 0.6263], ["N", 0.4492, 0.0184, 0.4713], ["N", 0.5224, 0.2642, 0.8803], ["B", 0.4948, 0.4607, 0.5714], ["N", 0.4207, 0.8694, 0.9729], ["N", 0.7138, 0.613, 0.6301], ["B", 0.91, 0.464, 0.7837], ["B", 0.518, 0.6802, 0.9032], ["B", 0.3327, 0.528, 0.5235], ["N", 0.3115, 0.4205, 0.504], ["B", 0.0244, 0.0484, 0.9066], ["B", 0.2043, 0.2245, 0.6784], ["B", 0.0364, 0.3328, 0.5676], ["O", 0.8676, 0.5728, 0.7786], ["B", 0.6732, 0.633, 0.4722], ["Si", 0.8254, 0.4401, 0.86], ["O", 0.4274, 0.6546, 0.6942], ["O", 0.0466, 0.4529, 0.5727], ["B", 0.5241, 0.7127, 0.707], ["B", 0.7682, 0.6248, 0.592], ["O", 0.032, 0.7496, 0.9471], ["N", 0.3601, 0.9685, 0.7305], ["N", 0.6132, 0.6276, 0.9798], ["B", 0.2168, 0.411, 0.9176], ["O", 0.3514, 0.9921, 0.9074], ["O", 0.1044, 0.4612, 0.6535], ["B", 0.4574, 0.9048, 0.7537], ["N", 0.2641, 0.6334, 0.5101], ["O", 0.2589, 0.7613, 0.5764], ["O", 0.2069, 0.6033, 0.6184], ["O", 0.7188, 0.7348, 0.4521], ["B", 0.2336, 0.9737, 0.904], ["B", 0.0463, 0.5485, 0.5491], ["Si", 0.4397, 0.3585, 0.7587], ["O", 0.9387, 0.2921, 0.5493], ["N", 0.8104, 0.5928, 0.8596], ["O", 0.4134, 0.5346, 0.554], ["N", 0.894, 0.3933, 0.9014], ["Si", 0.6448, 0.2896, 0.5316], ["B", 0.9815, 0.0955, 0.7928], ["O", 0.2531, 0.1819, 0.7125], ["N", 0.7574, 0.2762, 0.4548], ["N", 0.1242, 0.6261, 0.449], ["N", 0.7236, 0.6263, 0.5113], ["N", 0.693, 0.362, 0.859], ["N", 0.3985, 0.3725, 0.434], ["N", 0.9, 0.0831, 0.514], ["O", 0.391, 0.859, 0.5179], ["O", 0.4949, 0.7973, 0.9015], ["B", 0.0741, 0.9477, 0.6732], ["B", 0.3892, 0.5134, 0.8824], ["O", 0.7646, 0.8717, 0.7469], ["O", 0.2181, 0.468, 0.9516], ["B", 0.0723, 0.9631, 0.7449], ["O", 0.5723, 0.9964, 0.8547], ["B", 0.8583, 0.8878, 0.9063], ["Si", 0.2647, 0.7704, 0.53], ["O", 0.4909, 0.7787, 0.5721], ["B", 0.4259, 0.2399, 0.9082], ["N", 0.5216, 0.4191, 0.7242], ["N", 0.9509, 0.9202, 0.6627], ["B", 0.6689, 0.5864, 0.9442], ["B", 0.3772, 0.1562, 0.6382], ["N", 0.2667, 0.8751, 0.4595], ["N", 0.1507, 0.8656, 0.5203], ["O", 0.0918, 0.2688, 0.6805], ["B", 0.8052, 0.6673, 0.7918], ["B", 0.7336, 0.5132, 0.5308], ["B", 0.9799, 0.0381, 0.4921], ["O", 0.6355, 0.1322, 0.4282], ["N", 0.2652, 0.2165, 0.6414], ["O", 0.7425, 0.1415, 0.9698], ["B", 0.6449, 0.5013, 0.6244], ["O", 0.6527, 0.0726, 0.6956], ["O", 0.8761, 0.4605, 0.4586], ["N", 0.9153, 0.3629, 0.6547], ["B", 0.1524, 0.5996, 0.4886], ["N", 0.8167, 0.7807, 0.8886], ["N", 0.1392, 0.3018, 0.9117], ["N", 0.827, 0.7207, 0.5702], ["Si", 0.4556, 0.9126, 0.926], ["N", 0.4236, 0.1059, 0.6036], ["N", 0.7914, 0.2369, 0.7528], ["O", 0.5946, 0.5636, 0.4551], ["O", 0.9856, 0.1952, 0.8156], ["Si", 0.913, 0.7126, 0.8542], ["B", 0.8081, 0.3814, 0.647], ["B", 0.4602, 0.8016, 0.6113], ["B", 0.2122, 0.3699, 0.7871], ["O", 0.2846, 0.809, 0.6873], ["O", 0.8412, 0.8059, 0.5041], ["N", 0.0519, 0.7102, 0.8664], ["N", 0.6237, 0.1138, 0.7964], ["O", 0.9944, 0.8761, 0.7528], ["B", 0.687, 0.0086, 0.6618], ["N", 0.621, 0.0681, 0.6319], ["B", 0.7934, 0.3834, 0.4736], ["N", 0.8663, 0.768, 0.8088], ["Si", 0.9874, 0.9707, 0.6164], ["B", 0.5669, 0.1092, 0.6679], ["N", 0.6503, 0.6877, 0.6993], ["N", 0.0624, 0.9894, 0.467], ["B", 0.0065, 0.313, 0.8151], ["Si", 0.7606, 0.1285, 0.78], ["N", 0.1416, 0.9501, 0.7091], ["O", 0.5382, 0.5003, 0.6068], ["O", 0.42, 0.6064, 0.9053], ["N", 0.9353, 0.3531, 0.9655], ["Si", 0.3783, 0.1137, 0.7181], ["Si", 0.0688, 0.8006, 0.904], ["B", 0.481, 0.1161, 0.4983], ["Si", 0.7984, 0.105, 0.9273], ["N", 0.3821, 0.7198, 0.6302], ["B", 0.8466, 0.8506, 0.6679], ["N", 0.5837, 0.1955, 0.4955], ["N", 0.4474, 0.1391, 0.6744], ["O", 0.2511, 0.4019, 0.6071], ["Si", 0.8733, 0.8842, 0.7784], ["B", 0.731, 0.6769, 0.6671], ["O", 0.7411, 0.9037, 0.6605], ["O", 0.1195, 0.9917, 0.6382], ["O", 0.0688, 0.5382, 0.5102], ["O", 0.2899, 0.4459, 0.887], ["B", 0.4796, 0.8794, 0.5506], ["B", 0.5254, 0.0107, 0.6082], ["B", 0.2147, 0.2855, 0.6092], ["N", 0.5224, 0.3183, 0.7988], ["N", 0.52, 0.9885, 0.5623], ["B", 0.354, 0.3948, 0.4702], ["O", 0.5658, 0.0062, 0.9229], ["O", 0.4544, 0.1943, 0.7521], ["N", 0.7632, 0.5012, 0.9531], ["N", 0.1201, 0.2478, 0.5839], ["O", 0.123, 0.3489, 0.8089], ["B", 0.3693, 0.9229, 0.4799], ["O", 0.3195, 0.2082, 0.8904], ["O", 0.7319, 0.2041, 0.558], ["N", 0.5225, 0.8058, 0.7358], ["O", 0.6911, 0.6773, 0.7787]]}, "structure_after_r2scan": {"lattice_angstrom": [[11.336, 0.0, 0.0], [0.0, 11.336, 0.0], [0.0, 0.0, 34.174]], "sites_fractional": [["Ga", 0.9876, 0.9692, 0.4161], ["Ga", 0.2846, 0.2941, 0.4003], ["Ga", 0.9872, 0.5322, 0.4303], ["Ga", 0.222, 0.7452, 0.4238], ["Ga", 0.501, 0.0348, 0.4205], ["Ga", 0.7502, 0.2389, 0.4028], ["Ga", 0.5033, 0.491, 0.4142], ["Ga", 0.7531, 0.7715, 0.3971], ["As", 0.1084, 0.3892, 0.3791], ["As", 0.3719, 0.1243, 0.3713], ["As", 0.1213, 0.864, 0.3734], ["As", 0.3729, 0.6338, 0.38], ["As", 0.6268, 0.3779, 0.3689], ["As", 0.8877, 0.113, 0.3723], ["As", 0.6038, 0.893, 0.3724], ["As", 0.8776, 0.6212, 0.3727], ["Ga", 0.0066, 0.2535, 0.3327], ["Ga", 0.2441, 0.995, 0.3319], ["Ga", 0.9989, 0.7476, 0.3304], ["Ga", 0.249, 0.5064, 0.3353], ["Ga", 0.5002, 0.25, 0.33], ["Ga", 0.749, 0.0009, 0.3311], ["Ga", 0.4926, 0.7472, 0.3328], ["Ga", 0.7516, 0.5013, 0.3298], ["As", 0.125, 0.125, 0.2903], ["As", 0.375, 0.375, 0.2903], ["As", 0.125, 0.625, 0.2903], ["As", 0.375, 0.875, 0.2903], ["As", 0.625, 0.125, 0.2903], ["As", 0.875, 0.375, 0.2903], ["As", 0.625, 0.625, 0.2903], ["As", 0.875, 0.875, 0.2903], ["Ga", 0.0, 0.0, 0.2488], ["Ga", 0.25, 0.25, 0.2488], ["Ga", 0.0, 0.5, 0.2488], ["Ga", 0.25, 0.75, 0.2488], ["Ga", 0.5, 0.0, 0.2488], ["Ga", 0.75, 0.25, 0.2488], ["Ga", 0.5, 0.5, 0.2488], ["Ga", 0.75, 0.75, 0.2488], ["As", 0.125, 0.375, 0.2073], ["As", 0.375, 0.125, 0.2073], ["As", 0.125, 0.875, 0.2073], ["As", 0.375, 0.625, 0.2073], ["As", 0.625, 0.375, 0.2073], ["As", 0.875, 0.125, 0.2073], ["As", 0.625, 0.875, 0.2073], ["As", 0.875, 0.625, 0.2073], ["Ga", 0.0, 0.25, 0.1659], ["Ga", 0.25, 0.0, 0.1659], ["Ga", 0.0, 0.75, 0.1659], ["Ga", 0.25, 0.5, 0.1659], ["Ga", 0.5, 0.25, 0.1659], ["Ga", 0.75, 0.0, 0.1659], ["Ga", 0.5, 0.75, 0.1659], ["Ga", 0.75, 0.5, 0.1659], ["As", 0.125, 0.125, 0.1244], ["As", 0.375, 0.375, 0.1244], ["As", 0.125, 0.625, 0.1244], ["As", 0.375, 0.875, 0.1244], ["As", 0.625, 0.125, 0.1244], ["As", 0.875, 0.375, 0.1244], ["As", 0.625, 0.625, 0.1244], ["As", 0.875, 0.875, 0.1244], ["Ga", 0.0109, 0.9924, 0.0823], ["Ga", 0.2578, 0.243, 0.0818], ["Ga", 0.9991, 0.5004, 0.0842], ["Ga", 0.253, 0.7454, 0.0823], ["Ga", 0.5031, 0.001, 0.0824], ["Ga", 0.7515, 0.245, 0.0829], ["Ga", 0.4973, 0.495, 0.0813], ["Ga", 0.7564, 0.7496, 0.083], ["As", 0.1322, 0.3781, 0.0446], ["As", 0.3906, 0.1259, 0.0358], ["As", 0.1314, 0.8672, 0.0374], ["As", 0.3667, 0.6144, 0.0404], ["As", 0.6252, 0.3646, 0.0407], ["As", 0.8819, 0.1156, 0.0417], ["As", 0.6253, 0.8692, 0.0418], ["As", 0.8838, 0.6294, 0.0419], ["Ga", 0.9694, 0.2895, 0.0129], ["Ga", 0.3103, 0.946, 0.0071], ["Ga", 0.0495, 0.6957, 0.9975], ["Ga", 0.1952, 0.5375, 0.9993], ["Ga", 0.5396, 0.2365, 0.9887], ["Ga", 0.737, 0.0067, 0.0017], ["Ga", 0.4977, 0.7377, 0.0011], ["Ga", 0.7226, 0.5302, 0.0093], ["Si", 0.6397, 0.7689, 0.7417], ["B", 0.0036, 0.364, 0.6644], ["B", 0.7155, 0.6727, 0.8911], ["Si", 0.9657, 0.2897, 0.9245], ["Si", 0.8581, 0.1629, 0.5534], ["Si", 0.5185, 0.3714, 0.8463], ["N", 0.9384, 0.1017, 0.5925], ["B", 0.1797, 0.1854, 0.9078], ["O", 0.5319, 0.3641, 0.5555], ["B", 0.7957, 0.3497, 0.7403], ["N", 0.8929, 0.4082, 0.8231], ["B", 0.5347, 0.0091, 0.8137], ["B", 0.2481, 0.693, 0.6096], ["B", 0.9448, 0.7499, 0.5706], ["N", 0.6098, 0.6324, 0.9111], ["B", 0.2379, 0.91, 0.7117], ["B", 0.7818, 0.7202, 0.5294], ["N", 0.1237, 0.0672, 0.9099], ["O", 0.4407, 0.487, 0.855], ["O", 0.46, 0.9127, 0.631], ["B", 0.5112, 0.2085, 0.7849], ["O", 0.9003, 0.4031, 0.7524], ["B", 0.6513, 0.2013, 0.4625], ["N", 0.2733, 0.4035, 0.7668], ["B", 0.625, 0.2476, 0.8794], ["B", 0.603, 0.4246, 0.722], ["O", 0.8553, 0.8633, 0.4343], ["N", 0.9953, 0.8662, 0.5782], ["N", 0.948, 0.9271, 0.9069], ["N", 0.4432, 0.2626, 0.948], ["O", 0.717, 0.4303, 0.7204], ["O", 0.8218, 0.7336, 0.6714], ["B", 0.8063, 0.8062, 0.4659], ["O", 0.0152, 0.6614, 0.5571], ["O", 0.7666, 0.9621, 0.9409], ["N", 0.9145, 0.1434, 0.9227], ["N", 0.8361, 0.0319, 0.7916], ["B", 0.0834, 0.9232, 0.5538], ["O", 0.1225, 0.0388, 0.5624], ["O", 0.0438, 0.0645, 0.7703], ["O", 0.7369, 0.5199, 0.5708], ["O", 0.391, 0.1464, 0.5283], ["B", 0.5826, 0.0395, 0.8877], ["B", 0.4196, 0.0957, 0.5635], ["O", 0.1676, 0.8513, 0.9137], ["N", 0.6751, 0.1349, 0.8913], ["B", 0.1489, 0.9176, 0.4808], ["B", 0.3307, 0.7324, 0.6742], ["N", 0.7182, 0.4055, 0.5104], ["B", 0.8359, 0.424, 0.9431], ["O", 0.6663, 0.3972, 0.6397], ["N", 0.4752, 0.9434, 0.7872], ["B", 0.0615, 0.1303, 0.5803], ["B", 0.1475, 0.4979, 0.6301], ["N", 0.4416, 0.0203, 0.4722], ["N", 0.4951, 0.2558, 0.8784], ["B", 0.4822, 0.4653, 0.5708], ["N", 0.4105, 0.8591, 0.9756], ["N", 0.6982, 0.6127, 0.63], ["B", 0.8757, 0.4667, 0.7862], ["B", 0.4888, 0.6715, 0.9075], ["B", 0.326, 0.5312, 0.5209], ["N", 0.3086, 0.4243, 0.5008], ["B", 0.9951, 0.0448, 0.913], ["B", 0.1815, 0.2313, 0.679], ["B", 0.0215, 0.3341, 0.5653], ["O", 0.8266, 0.573, 0.7825], ["B", 0.6649, 0.6336, 0.472], ["Si", 0.8002, 0.4395, 0.8626], ["O", 0.407, 0.6524, 0.6908], ["O", 0.0257, 0.4554, 0.5692], ["B", 0.5015, 0.7114, 0.7043], ["B", 0.7554, 0.6243, 0.5923], ["O", 0.9958, 0.7374, 0.9501], ["N", 0.3345, 0.9725, 0.7309], ["N", 0.6027, 0.6242, 0.9844], ["B", 0.1935, 0.4011, 0.92], ["O", 0.3217, 0.9815, 0.9148], ["O", 0.0561, 0.4695, 0.654], ["B", 0.4345, 0.9065, 0.7508], ["N", 0.2592, 0.6366, 0.5064], ["O", 0.231, 0.7471, 0.5744], ["O", 0.1687, 0.6147, 0.624], ["O", 0.7124, 0.7345, 0.4517], ["B", 0.2032, 0.9653, 0.9117], ["B", 0.0341, 0.548, 0.5446], ["Si", 0.4098, 0.3643, 0.759], ["O", 0.928, 0.2884, 0.5459], ["N", 0.7824, 0.5938, 0.8649], ["O", 0.4015, 0.5378, 0.5524], ["N", 0.87, 0.3884, 0.9032], ["Si", 0.6345, 0.2929, 0.5319], ["B", 0.9485, 0.0979, 0.7923], ["O", 0.2281, 0.1863, 0.7133], ["N", 0.7508, 0.277, 0.4554], ["N", 0.1167, 0.63, 0.4469], ["N", 0.7107, 0.6279, 0.5115], ["N", 0.6664, 0.3591, 0.8611], ["N", 0.3973, 0.3676, 0.4319], ["N", 0.8836, 0.0772, 0.5136], ["O", 0.3766, 0.8621, 0.5183], ["O", 0.4595, 0.7863, 0.9012], ["B", 0.0517, 0.9464, 0.6736], ["B", 0.3659, 0.505, 0.8869], ["O", 0.7416, 0.8679, 0.7456], ["O", 0.1942, 0.4572, 0.9539], ["B", 0.044, 0.9651, 0.746], ["O", 0.5431, 0.9923, 0.8538], ["B", 0.8275, 0.8866, 0.9132], ["Si", 0.2512, 0.7694, 0.5294], ["O", 0.4603, 0.7856, 0.5751], ["B", 0.4083, 0.233, 0.9097], ["N", 0.4892, 0.4219, 0.7235], ["N", 0.9294, 0.9218, 0.6616], ["B", 0.649, 0.5813, 0.9481], ["B", 0.3552, 0.1639, 0.6387], ["N", 0.2577, 0.8833, 0.4585], ["N", 0.1417, 0.87, 0.5196], ["O", 0.0702, 0.2768, 0.6815], ["B", 0.7684, 0.6718, 0.7929], ["B", 0.7214, 0.515, 0.531], ["B", 0.9665, 0.0373, 0.4919], ["O", 0.6304, 0.1325, 0.4286], ["N", 0.2434, 0.2239, 0.6423], ["O", 0.6972, 0.1457, 0.9721], ["B", 0.6249, 0.5041, 0.6248], ["O", 0.6277, 0.0683, 0.6971], ["O", 0.8638, 0.4651, 0.4579], ["N", 0.882, 0.3485, 0.6581], ["B", 0.1487, 0.5992, 0.4858], ["N", 0.7819, 0.7857, 0.893], ["N", 0.1143, 0.2938, 0.914], ["N", 0.8151, 0.72, 0.5703], ["Si", 0.4317, 0.9001, 0.9282], ["N", 0.4029, 0.1162, 0.6037], ["N", 0.7574, 0.2407, 0.7515], ["O", 0.5875, 0.5651, 0.4539], ["O", 0.9476, 0.196, 0.8162], ["Si", 0.8762, 0.7183, 0.8567], ["B", 0.7773, 0.375, 0.6488], ["B", 0.4252, 0.8132, 0.6138], ["B", 0.1811, 0.3717, 0.7858], ["O", 0.2575, 0.8018, 0.6951], ["O", 0.833, 0.8048, 0.5041], ["N", 0.0166, 0.7162, 0.8688], ["N", 0.593, 0.1193, 0.7971], ["O", 0.9698, 0.8752, 0.7555], ["B", 0.6634, 0.0093, 0.6622], ["N", 0.5986, 0.0727, 0.6331], ["B", 0.7837, 0.3857, 0.4739], ["N", 0.8314, 0.7704, 0.8109], ["Si", 0.9737, 0.9698, 0.6157], ["B", 0.5437, 0.1098, 0.6693], ["N", 0.6287, 0.6871, 0.6985], ["N", 0.0518, 0.9926, 0.4666], ["B", 0.9745, 0.3126, 0.8148], ["Si", 0.7291, 0.1309, 0.7785], ["N", 0.1142, 0.9512, 0.7105], ["O", 0.5194, 0.5071, 0.6065], ["O", 0.3949, 0.5932, 0.9121], ["N", 0.9175, 0.3541, 0.9679], ["Si", 0.3522, 0.1178, 0.7182], ["Si", 0.0353, 0.7974, 0.9088], ["B", 0.4719, 0.1197, 0.4991], ["Si", 0.7659, 0.109, 0.93], ["N", 0.3407, 0.738, 0.6323], ["B", 0.8246, 0.8528, 0.6671], ["N", 0.5747, 0.1983, 0.4956], ["N", 0.4245, 0.143, 0.6752], ["O", 0.2161, 0.4142, 0.6121], ["Si", 0.8447, 0.8842, 0.7786], ["B", 0.7129, 0.6766, 0.6669], ["O", 0.7189, 0.9054, 0.6595], ["O", 0.104, 0.9867, 0.6389], ["O", 0.0686, 0.5309, 0.5066], ["O", 0.2691, 0.4333, 0.8897], ["B", 0.4579, 0.8844, 0.5527], ["B", 0.5013, 0.0178, 0.6095], ["B", 0.191, 0.2949, 0.6111], ["N", 0.4958, 0.3256, 0.7991], ["N", 0.5002, 0.9932, 0.5637], ["B", 0.3514, 0.395, 0.4676], ["O", 0.5412, 0.9938, 0.9221], ["O", 0.4241, 0.1994, 0.7536], ["N", 0.7464, 0.5, 0.9554], ["N", 0.1049, 0.2527, 0.5833], ["O", 0.0901, 0.3432, 0.8058], ["B", 0.3596, 0.9264, 0.4806], ["O", 0.2974, 0.1956, 0.8995], ["O", 0.7208, 0.2059, 0.5579], ["N", 0.4972, 0.808, 0.7325], ["O", 0.6551, 0.6837, 0.7796]]}, "definitions": "The barrier for holes is the channel's valence edge less the insulator's, and that for electrons is the insulator's conduction edge less the channel's. By our own rule, the glass's valence edge passes over one filled level for every 20 anions, which in oxides usually puts it 0.2 to 0.7 eV under the highest, and with nitrogen can put it further. Its conduction edge passes over up to as many empty levels that are spread over fewer than ten atoms.", "notes_on_the_results": {"why_null": "Most of this design's stacks have no gap, so charge can cross their interfaces and pin the line-up. The mean barriers are left null, as are those of each stack with no gap."}, "run_times": ["r²SCAN and HSE06 on the channel's crystal in our DFT code (8 atoms): 46 s on 16 vCPUs (Intel Xeon).", "melt, quench and vibrations of the glass with PET-MAD, 6 runs (139 atoms): 1,446 to 3,220 s each on 4 vCPUs (AMD EPYC, Intel Xeon).", "r²SCAN relaxation of the glass in our DFT code, 6 runs (139 atoms): 175 to 737 s each on 16 vCPUs (AMD EPYC, Intel Xeon).", "levels of the glass in our DFT code, once with HSE06 and twice with dielectric-dependent PBE0, 6 runs (139 atoms): 303 to 923 s each on 16 vCPUs (AMD EPYC, Intel Xeon).", "melt and quench of the insulator on the channel with PET-MAD, 10 runs (280 atoms): 1,276 to 3,582 s each on 16 vCPUs (AMD EPYC).", "r²SCAN relaxation of the stack in our DFT code, 10 runs (280 atoms): 317 to 791 s each on 16 vCPUs (AMD EPYC, Intel Xeon)."]}